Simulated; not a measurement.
{"formula": "In6SbO12", "space_group": "R-3", "property": "magnetocrystalline anisotropy and orbital moments", "method": {"name": "r²SCAN with spin–orbit coupling, by second variation with a local stand-in for r²SCAN's exchange–correlation kernel in the spins' response", "program": "dft", "known_error": "On 20 ferromagnetic metals in our tests, given their measured structures and orders, it had the measured easy direction for 15 and the anisotropy constant within a factor of two for 10, but another order can reverse its sign."}, "notes": ["These values belong to the calculated collinear order, which may well not be the real one, and another order would have others.", "The finest k-mesh has 1,280 points, with 133 empty bands and a smearing of 0.1 eV.", "An element's sites are numbered as they come in the structure.", "The remaining notes are on the crystal's structure and ground state.", "r²SCAN can give a metal moments that are too large, or that the real one lacks, and can choose the wrong order."], "caution": "The crystal's structure or ground state is in some doubt; see the notes after the results.", "structure": {"cell": {"a": 9.501, "c": 8.965}, "sites": [["In", "18f", 0.0416, 0.2552, 0.6491], ["Sb", "3a", 0, 0, 0], ["O", "18f", 0.0271, 0.2195, 0.3969], ["O", "18f", 0.0312, 0.1926, 0.885]], "relaxed_in": "r²SCAN", "starting_structure": "a calculated one from the Alexandria database"}, "values": {"anisotropy_constant_MJ_per_m3": null}, "ground_state": {"method": "r²SCAN", "program": "dft", "energy_above_hull_meV_per_atom": 68, "magnetic_order": "ferromagnetic"}, "notes_on_the_results": {"notes": ["None of the figures below is given as a value, since it is an oxide or a halide that comes out as a metal, which is often false and then spoils the anisotropy.", "Spin–orbit coupling is added to the collinear state by second variation. In r²SCAN the spin moments within atomic spheres are O1 0.13, O2 0.03 μB.", "The spins come out lying in the plane at right angles to c. Along c they cost 0.0016 meV per magnetic atom more, so K = −0.0066 MJ/m³, to within about 0.0029 from the k-points and their smearing.", "Orbital moments within atomic spheres are all under 0.002 μB.", "The remaining notes are on the crystal's structure and ground state.", "The ground state's Fermi level lies about 0.1 eV below a gap of about 1.9 eV, with 1 hole between them for every 19 atoms. The crystal's carriers and moments are those of holes in its anions' p bands. A functional without exact exchange spreads such holes too far, and so can a hybrid on the same symmetric structure. A real crystal would probably trap them, on single anions or in bonds between two, and not be a magnetic metal."]}, "run_times": {"this_property": ["r²SCAN single point with force-theorem magnetic anisotropy, 2 runs (19 atoms, 160 k-points, spin-polarised): 51 s and 2.6 min (1,280-point k-mesh for the non-self-consistent bands) on 16 vCPUs (AMD EPYC).", "pymatgen, Ewald sums of magnetic dipoles: 2 s on 4 vCPUs (AMD EPYC).", "Together these used 56 vCPU-minutes."]}}